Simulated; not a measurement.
{"formula": "CaLa4Ga5", "space_group": "P4/mmm", "property": "electric field gradients and quadrupole couplings", "method": {"name": "r²SCAN", "program": "dft", "known_error": "In our tests on 74 crystals, 83 quadrupole couplings of various elements lay typically 10% from the measured ones, and within 25% four times in five, though small ones can be far off."}, "caution": "Some of these results are doubtful; see the notes after them.", "values": {"sites": null}, "structure": {"cell": {"a": 3.744, "c": 18.815}, "sites": [["Ca", "1a", 0, 0, 0], ["La", "2g", 0, 0, 0.1941], ["La", "2g", 0, 0, 0.399], ["Ga", "1d", 0.5, 0.5, 0.5], ["Ga", "2h", 0.5, 0.5, 0.0933], ["Ga", "2h", 0.5, 0.5, 0.2987]], "relaxed_in": "r²SCAN", "starting_structure": "a calculated one from the Alexandria database"}, "ground_state": {"method": "r²SCAN", "program": "dft", "energy_above_hull_meV_per_atom": 90, "magnetic_order": "none"}, "notes_on_the_results": {"notes": ["The gradients are for atoms at rest. Vzz is the tensor's principal value of largest size, in 10²¹ V/m², and η its asymmetry. C_Q is the size of eQVzz/h, for ⁶⁹Ga, which has spin 3/2 and Q = +171 mb (Stone, IAEA, INDC(NDS)-0833, 2021). A site's number counts its element's sites in the structure's order. None is given as a value, since a gradient at Ga didn't settle.", "The gradient at Ga1 didn't settle, since its Vzz of about +0.12 changes by 0.05 on a coarser mesh of k-points.", "At Ga2, Vzz = +0.40 along c (towards a neighbouring Ga) and η = 0, so ⁶⁹Ga has C_Q = 1.67 MHz and its NQR line at 0.836 MHz. A coarser mesh of k-points changes it by 5%.", "At Ga3, Vzz = −0.33 along c and η = 0, so ⁶⁹Ga has C_Q = 1.36 MHz and its NQR line at 0.679 MHz.", "By Löwdin's projections, Ga2's p orbital along the axis of Vzz holds 0.73 electrons, and the two across it 0.75 each on average; Ga3's p orbital along the axis of Vzz holds 0.71 electrons, and the two across it 0.70 each on average. These counts move charge from anions to cations, so they compare only between sites with like neighbours, and to about 0.03 electron. In our tests an imbalance of under 0.2 electron followed the gradient poorly.", "Vzz at other sites: Ca +0.31, La1 −0.18, La2 −0.86. Vzz at La1 is unsure, since it changes much with the k-points.", "At another element's site that isn't called unsure, a coarser mesh of k-points may change the gradient by up to a quarter, or by 0.04 × 10²¹ V/m² where it is small."]}, "run_times": {"this_property": ["r²SCAN single point with electric field gradients, 2 runs (10 atoms): 14 s (864 k-points) and 18 s (1,452 k-points) on 16 vCPUs (AMD EPYC).", "r²SCAN single point (10 atoms, 507 k-points): 33 s on 4 vCPUs (AMD EPYC).", "Together these used 11 vCPU-minutes."]}}